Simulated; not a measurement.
{"formula": "CdAsP", "space_group": "I2_12_12_1", "property": "effective masses", "method": {"name": "r²SCAN without spin–orbit coupling or phonons, as the bare bands' conductivity masses, averaged over each edge's carriers at 300 K", "program": "The DFT code and BoltzTraP2 26.3.1", "known_error": "In our tests against HSE06 with spin–orbit coupling, r²SCAN's mean masses were 8% off for the electrons of 12 semiconductors and 13% off for the holes of nine, which were mostly too light."}, "notes": ["A carrier's mass is the harmonic mean over directions.", "The distance to the next band is the least at one k-point, among the states within 0.1 eV of the edge.", "Coordinates of k are in the reciprocal axes of the conventional cell."], "values": {"electron_mass_mₑ": 0.27, "electron_masses_by_direction_mₑ": {"along a": 0.12, "along c": 0.48, "along b": 0.96}, "electron_density_of_states_mass_mₑ": 0.38, "effective_density_of_conduction_states_at_300_K_per_cm3": 6e+18, "conduction_bottom_at": "Γ", "distance_to_the_next_conduction_band_eV": 2.15, "hole_mass_mₑ": 0.57, "hole_masses_by_direction_mₑ": {"along a": 0.38, "along c": 0.73, "along b": 0.81}, "hole_density_of_states_mass_mₑ": 1.0, "effective_density_of_valence_states_at_300_K_per_cm3": 2.6e+19, "valence_top_at": "zone-boundary point k = (0, 0, 1)", "distance_to_the_next_valence_band_eV": 0.53}, "structure": {"cell": {"a": 4.597, "b": 7.63, "c": 8.164}, "sites": [["Cd", "4a", 0.1348, 0, 0.25], ["As", "4b", 0.25, 0.5581, 0], ["P", "4c", 0, 0.25, 0.6715]], "relaxed_in": "r²SCAN", "starting_structure": "a calculated one from the Materials Project"}, "ground_state": {"method": "r²SCAN", "program": "dft", "energy_above_hull_meV_per_atom": 30, "magnetic_order": "none"}, "notes_on_the_results": {"notes": ["The remaining notes are on the crystal's structure and ground state.", "At its size, the gap in r²SCAN is typically 20 to 40% too narrow, by our tests, and can be under half the real one."]}, "run_times": {"this_property": ["r²SCAN single point with band energies, 3 runs (6 atoms, 160 k-points): from 14 s (bands at 71 k-points) to 29 s (bands at 252 k-points) on 4 vCPUs (AMD EPYC), summing to 69 s.", "r²SCAN single point with band energies, 3 runs (6 atoms, 160 k-points): from 8 s (bands at 320 k-points) to 19 s (bands at 253 k-points) on 16 vCPUs, summing to 40 s.", "BoltzTraP2, band interpolation and Boltzmann transport (6 atoms, 2 bands, 757 irreducible k-points): 38 s on 4 vCPUs (AMD EPYC).", "Together these used 18 vCPU-minutes."]}}